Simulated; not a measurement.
{"formula": "Cs3K3MnCl8", "space_group": "R-3m", "property": "electric field gradients and quadrupole couplings", "method": {"name": "r²SCAN+U+rVV10 (U = 1.7 eV on Mn)", "program": "dft", "known_error": "In our tests on 74 crystals, none a known magnet or with a U, 83 quadrupole couplings lay typically 10% from the measured ones, but small ones can be far off, and in four salts with nearly degenerate d orbitals Fe's Mössbauer splittings were mostly 1.6 to 3 times too large."}, "notes": ["The gradients are for atoms at rest. Vzz is the tensor's principal value of largest size. A coupling is the size of eQVzz/h, for the isotope's tabulated quadrupole moment Q (Stone, IAEA, INDC(NDS)-0833, 2021). A site's number counts its element's sites in the structure's order.", "The gradients are those of the magnetic state, whose order, uneven filling of the orbitals or slight distortion can give a site a gradient or an asymmetry that the structure's symmetry forbids. Where it makes a site's atoms differ, the largest is given. An NQR line leaves out the hyperfine field of that order, which would split it.", "The remaining notes are on the crystal's structure and ground state.", "In our tests on five chlorides and bromides, the gap in r²SCAN with a U was up to 1.5 eV too narrow.", "r²SCAN+U+rVV10 can choose the wrong magnetic order, or give one to a crystal that really has none."], "caution": "The crystal's structure or ground state is in some doubt; see the notes after the results.", "values": {"sites": {"Cs": {"Vzz_1e21_V_per_m2": -11.1, "asymmetry": 0.42, "isotope": "133Cs", "quadrupole_coupling_size_MHz": 0.922, "highest_NQR_line_MHz": 0.194}, "K": {"Vzz_1e21_V_per_m2": 1.7, "asymmetry": 0.36, "isotope": "39K", "quadrupole_coupling_size_MHz": 2.48, "highest_NQR_line_MHz": 1.27}, "Mn": {"Vzz_1e21_V_per_m2": 0.35, "asymmetry": 0.0, "isotope": "55Mn", "quadrupole_coupling_size_MHz": 2.76, "highest_NQR_line_MHz": 0.829}, "Cl1": {"Vzz_1e21_V_per_m2": 0.47, "asymmetry": 0.0, "Vzz_axis": "along c", "isotope": "35Cl", "quadrupole_coupling_size_MHz": 0.93, "highest_NQR_line_MHz": 0.465}, "Cl2": {"Vzz_1e21_V_per_m2": 5.05, "asymmetry": 0.1, "Vzz_axis": "towards a neighbouring Mn", "isotope": "35Cl", "quadrupole_coupling_size_MHz": 9.97, "highest_NQR_line_MHz": 4.99}}}, "structure": {"cell": {"a": 8.85, "c": 23.604}, "sites": [["Cs", "9d", 0.5, 0, 0.5], ["K", "9e", 0.5, 0, 0], ["Mn", "3a", 0, 0, 0], ["Cl", "6c", 0, 0, 0.2606], ["Cl", "18h", 0.1397, 0.8603, 0.0622]], "relaxed_in": "r²SCAN+U+rVV10 (U = 1.7 eV on Mn)", "starting_structure": "a calculated one from the Alexandria database"}, "ground_state": {"method": "r²SCAN+U+rVV10", "program": "dft", "energy_above_hull_meV_per_atom": 59, "magnetic_order": "ferromagnetic", "kind_of_order_is_decided_in_this_method": false}, "notes_on_the_results": {"notes": ["By Löwdin's projections, Cl1's p orbital along the axis of Vzz holds 1.87 electrons, and the two across it 1.88 each on average; Cl2's p orbital along the axis of Vzz holds 1.86 electrons, and the two across it 1.90 each on average. These counts move charge from anions to cations, so they compare only between sites with like neighbours, and to about 0.03 electron. In our tests an imbalance of under 0.2 electron followed the gradient poorly.", "The remaining notes are on the crystal's structure and ground state.", "The magnetic order is undecided, since the lowest states are too close to rank with confidence. The spins lie 8.9 Å or more apart and hardly couple, so they would be paramagnetic at all but the lowest temperatures.", "The gap depends on the order: in r²SCAN+U+rVV10 and on the same k-points, another state, with opposed spins and no net moment, has a gap that is 0.10 eV wider."]}, "run_times": {"this_property": ["r²SCAN+U+rVV10 single point with electric field gradients (15 atoms, 108 k-points, spin-polarised): 40 s on 16 vCPUs (Intel Xeon).", "r²SCAN+U+rVV10 single point (15 atoms, 108 k-points, spin-polarised): 39 s on 16 vCPUs (Intel Xeon).", "Together these used 21 vCPU-minutes."]}}